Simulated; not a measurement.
{"material": "amorphous SiO₂/largely crystalline HfO₂ with an oxide layer of 75% W and 25% Rb", "family": "dipole layers between amorphous silica and largely crystalline hafnia", "design": {"dopant": "W", "codopant": "Rb", "share": 25}, "added_cations_1e14_per_cm2": {"Rb": 1.81, "W": 5.44}, "method": "Learned potentials made this structure. NEP89 quenched the two films, and PET-MAD relaxed them, and then, with every mass set to 25 u, melted the middle of the stack at 5000 K, held it at 3200 K for 4.5 ps, cooled it to 1400 K in 9 ps and then to 100 K, and relaxed it. r²SCAN at 500 eV (PAW, Γ point, dipole correction) then relaxed it for up to 12 steps, towards 0.12 eV/Å. Atoms tagged 0 stayed where the potentials put them, and those tagged 2 moved as one body. The undoped stacks' and crystalline oxides' values were calculated beforehand in the DFT code, with the same PAW files. A threshold shift is the vacuum step of a blank, which is the same stack with a layer of HfO₂, less this stack's.", "check_against_measurements": "This method missed its check: for six elements, differences between mean shifts were 0.32 V off, where 0.25 was allowed and predicting no change gives 0.44. That supports a large change's direction, and not its size. The other quantities are unchecked. No measured shift was compared for Rb. No measured shift was compared for W.", "limits": "There is no silicon channel, gate metal or fixed charge, and the layer was put at the interface by hand. The potentials have no explicit long-range electrostatics. PET-MAD's energies favour large dipoles more than r²SCAN's do, so it probably exaggerates differences between layers. The slab's free faces can set its gap. The melt's height is fixed by an assumed volume for each oxide, which the added thickness mostly repeats.", "note": "This is one small glass. Its step scatters from glass to glass by 0.6 to 1.2 V, depending on the layer, so only the mean of many is a prediction. A state's shares are as the DFT code divides it among the atoms, and another division would give other shares.", "zero_of_the_shifts": "The blank only adds HfO₂ to HfO₂, which should shift nothing, yet its vacuum step lies 0.26 ± 0.05 V from that of the stack with no layer, for an unknown cause. So the zero of these shifts is unsure by about that much, and those from the blank were mostly more negative than the measured ones.", "threshold_shift_of_all_cells_V": {"mean": -0.943, "standard_error": 0.091, "cells": 125, "mean_from_the_stack_with_no_layer": -0.665}, "r2SCAN": {"vacuum_step_hafnia_less_silica_eV": -0.787, "slab_gap_eV": 3.145, "highest_filled_state_shares": {"Si": 0.0, "O": 0.95, "Hf": 0.05, "Rb": 0.0, "W": 0.0}, "lowest_empty_state_shares": {"Si": 0.04, "O": 0.39, "Hf": 0.0, "Rb": 0.0, "W": 0.57}, "threshold_shift_V": -0.632, "largest_force_left_eV_per_angstrom": 0.208, "dopants": {"Rb": {"effective_coordination_number": 6.48, "oxygen_bond_angstrom": 2.996, "share_of_its_oxygens_on_Si": 0.23, "share_of_its_oxygens_on_Hf": 0.38}, "W": {"effective_coordination_number": 3.9, "oxygen_bond_angstrom": 1.812, "share_of_its_oxygens_on_Si": 0.24, "share_of_its_oxygens_on_Hf": 0.36}}, "Si_O_Si_bridges": 45, "oxygens_on_one_Si": 6, "O_O_bonds": 0}, "structure_from_the_learned_potentials": {"cell_angstrom": [10.5, 10.5, 30.0], "elements": "Si O O Si Si Si Si O O Si Si O Si O O O O O O Si O O Si O O O O Si O Si O Si O O O O O O Si O O O Si O Si O Si Si O Si O Si Si O O Si O O O O O O O Si O Si O O O O O O O O O Hf Hf Hf O O O Hf O Hf O Hf O Hf Hf Hf O O O Hf O O Hf Hf O O Hf Hf O O O Hf O O Hf O O Hf O O O O O Hf Hf O O Hf O O Hf O O Hf Hf O O O O O O O O O O O Hf O O O O O Rb O W O O O Rb O O W O O O O O W O W O O O W O O W", "tags": "000110000011010101110110011001011111011101001111100011011110010010101010121212222212222122112112112121211122111211212122112212222111211211211122111111111111111111111111111", "positions_angstrom": [[0.76, 0.581, 5.696], [4.452, 4.374, 7.862], [8.65, 3.185, 6.585], [3.246, 3.718, 11.995], [9.543, 4.231, 10.34], [4.683, 7.5, 6.395], [5.706, 1.906, 5.788], [0.191, 9.733, 6.402], [2.17, 0.05, 5.043], [8.631, 1.666, 5.996], [4.037, 8.787, 11.518], [4.06, 7.725, 10.294], [9.533, 9.768, 7.545], [9.894, 4.59, 13.412], [4.379, 6.017, 5.782], [0.484, 4.356, 11.036], [1.183, 1.844, 6.621], [3.068, 8.096, 12.611], [8.459, 2.321, 13.189], [7.812, 2.08, 11.701], [5.341, 3.475, 5.524], [5.737, 10.273, 9.293], [6.064, 4.279, 12.366], [3.704, 10.429, 7.298], [3.813, 7.754, 7.751], [1.062, 8.704, 14.079], [7.525, 7.313, 12.569], [9.352, 4.511, 7.189], [2.787, 3.875, 5.885], [0.672, 5.022, 12.52], [4.206, 8.718, 5.405], [8.577, 3.788, 13.924], [1.402, 0.681, 10.041], [7.212, 4.601, 13.481], [8.821, 2.84, 10.69], [7.481, 0.573, 11.25], [7.197, 1.58, 5.246], [5.568, 9.237, 11.808], [3.174, 4.453, 8.933], [6.052, 5.523, 11.28], [8.646, 0.603, 7.238], [3.559, 4.222, 10.488], [1.56, 3.396, 6.832], [2.054, 3.38, 8.378], [3.012, 7.473, 9.078], [2.108, 4.395, 12.932], [1.419, 8.117, 12.641], [2.864, 1.081, 10.6], [1.813, 8.545, 9.198], [7.62, 7.162, 7.544], [9.89, 1.242, 5.003], [4.726, 0.668, 8.328], [6.577, 9.858, 10.65], [2.885, 2.152, 11.808], [8.622, 8.436, 7.541], [0.878, 9.632, 9.972], [7.14, 6.626, 8.992], [3.847, 1.523, 9.394], [4.558, 4.069, 12.908], [9.582, 4.357, 8.785], [0.354, 4.46, 6.553], [9.335, 7.606, 15.334], [4.675, 0.869, 5.068], [4.265, 4.461, 6.237], [0.726, 9.03, 11.476], [3.661, 10.243, 5.673], [2.5, 5.942, 8.978], [8.454, 5.859, 6.96], [0.835, 6.617, 12.453], [5.608, 1.663, 7.405], [6.411, 2.89, 11.619], [6.298, 7.531, 6.657], [2.18, 5.174, 20.908], [6.474, 1.552, 24.995], [4.786, 8.462, 21.268], [5.035, 1.551, 23.469], [5.929, 1.517, 19.716], [10.291, 5.046, 23.465], [6.148, 10.3, 23.182], [8.918, 5.045, 24.933], [3.622, 6.806, 22.99], [10.286, 1.551, 23.466], [2.236, 1.581, 21.157], [5.033, 8.552, 23.475], [3.62, 10.304, 22.987], [7.621, 10.3, 24.567], [8.88, 3.291, 22.982], [3.392, 6.796, 20.864], [7.624, 6.799, 24.568], [7.624, 3.296, 24.565], [7.498, 8.53, 21.105], [6.218, 2.72, 15.22], [3.662, 8.556, 24.947], [0.631, 4.921, 19.575], [7.47, 5.025, 21.025], [8.874, 6.801, 22.983], [3.268, 10.302, 20.898], [8.53, 10.301, 20.89], [1.222, 8.551, 24.994], [9.994, 4.979, 21.313], [2.371, 6.801, 24.572], [8.552, 3.255, 20.891], [6.157, 3.299, 23.174], [9.999, 1.493, 21.313], [5.116, 8.482, 17.631], [3.353, 3.344, 20.857], [0.907, 3.299, 23.174], [6.479, 5.047, 24.995], [0.793, 1.591, 19.699], [7.433, 1.535, 21.184], [2.187, 7.115, 18.887], [2.373, 3.299, 24.568], [4.766, 5.088, 21.311], [1.805, 10.314, 19.401], [0.9, 6.801, 23.181], [4.63, 10.343, 19.489], [0.898, 10.302, 23.181], [8.577, 6.789, 20.818], [2.369, 10.302, 24.571], [8.914, 8.551, 24.938], [10.183, 10.323, 15.649], [5.998, 8.605, 19.592], [3.664, 1.551, 24.944], [3.629, 3.297, 22.986], [6.046, 4.99, 19.538], [6.149, 6.802, 23.184], [1.227, 5.048, 24.994], [10.285, 8.552, 23.467], [5.04, 5.048, 23.47], [8.673, 3.732, 15.571], [5.842, 1.68, 17.584], [2.215, 8.469, 21.058], [8.87, 10.302, 22.98], [3.962, 6.242, 16.435], [7.11, 10.306, 19.385], [6.474, 8.55, 24.997], [4.719, 1.598, 21.368], [10.06, 9.803, 9.076], [1.221, 1.554, 24.996], [1.158, 6.488, 15.844], [0.73, 8.566, 19.572], [0.719, 2.87, 15.184], [3.667, 5.05, 24.939], [8.914, 1.546, 24.94], [8.812, 5.6, 10.92], [3.352, 10.187, 11.197], [3.39, 3.669, 15.8], [4.712, 3.327, 19.417], [3.582, 7.524, 17.524], [6.322, 4.517, 17.32], [10.099, 6.731, 19.439], [7.554, 8.609, 10.36], [6.675, 7.257, 15.459], [0.395, 4.484, 17.406], [7.138, 6.823, 19.288], [9.379, 10.414, 17.199], [7.235, 3.197, 19.274], [2.504, 8.615, 16.628], [8.6, 1.817, 17.048], [9.908, 3.26, 19.418], [4.595, 6.611, 19.234], [10.292, 3.024, 16.611], [9.758, 10.43, 19.192], [6.883, 2.878, 16.799], [1.936, 3.273, 19.334], [7.911, 9.592, 16.919], [0.029, 8.763, 17.543], [0.45, 8.047, 15.735], [0.509, 1.61, 17.55], [10.016, 8.645, 21.233], [7.406, 6.774, 10.936]]}, "structure_after_r2SCAN": {"cell_angstrom": [10.5, 10.5, 30.0], "elements": "Si O O Si Si Si Si O O Si Si O Si O O O O O O Si O O Si O O O O Si O Si O Si O O O O O O Si O O O Si O Si O Si Si O Si O Si Si O O Si O O O O O O O Si O Si O O O O O O O O O Hf Hf Hf O O O Hf O Hf O Hf O Hf Hf Hf O O O Hf O O Hf Hf O O Hf Hf O O O Hf O O Hf O O Hf O O O O O Hf Hf O O Hf O O Hf O O Hf Hf O O O O O O O O O O O Hf O O O O O Rb O W O O O Rb O O W O O O O O W O W O O O W O O W", "tags": "000110000011010101110110011001011111011101001111100011011110010010101010121212222212222122112112112121211122111211212122112212222111211211211122111111111111111111111111111", "positions_angstrom": [[0.76, 0.581, 5.696], [4.452, 4.374, 7.862], [8.65, 3.185, 6.585], [3.134, 3.717, 11.996], [9.246, 4.141, 10.3], [4.683, 7.5, 6.395], [5.706, 1.906, 5.788], [0.191, 9.733, 6.402], [2.17, 0.05, 5.043], [8.631, 1.666, 5.996], [3.987, 8.61, 11.52], [3.737, 7.629, 10.284], [9.533, 9.768, 7.545], [9.698, 4.579, 13.508], [4.379, 6.017, 5.782], [0.132, 4.249, 11.104], [1.183, 1.844, 6.621], [2.996, 8.032, 12.66], [8.18, 2.416, 13.1], [7.498, 2.19, 11.63], [5.341, 3.475, 5.524], [5.689, 10.159, 9.211], [5.884, 4.52, 12.436], [3.704, 10.429, 7.298], [3.813, 7.754, 7.751], [0.841, 8.516, 14.016], [8.137, 7.349, 12.436], [9.352, 4.511, 7.189], [2.787, 3.875, 5.885], [0.459, 4.903, 12.545], [4.206, 8.718, 5.405], [8.34, 3.808, 13.957], [1.57, 0.52, 10.121], [6.988, 4.682, 13.625], [8.565, 2.686, 10.518], [6.961, 0.687, 11.343], [7.197, 1.58, 5.246], [5.644, 8.714, 11.564], [3.146, 4.459, 8.913], [5.837, 5.957, 11.632], [8.646, 0.603, 7.238], [3.433, 4.276, 10.497], [1.56, 3.396, 6.832], [2.054, 3.38, 8.378], [2.856, 7.432, 8.959], [1.881, 4.203, 12.902], [1.339, 7.964, 12.607], [3.0, 0.987, 10.689], [1.658, 8.5, 8.985], [7.62, 7.162, 7.544], [9.89, 1.242, 5.003], [4.726, 0.668, 8.328], [6.515, 9.821, 10.584], [2.962, 2.115, 11.835], [8.622, 8.436, 7.541], [0.868, 9.568, 9.922], [7.119, 6.776, 9.032], [3.909, 1.498, 9.449], [4.379, 4.188, 12.937], [9.582, 4.357, 8.785], [0.354, 4.46, 6.553], [8.973, 7.382, 15.112], [4.675, 0.869, 5.068], [4.265, 4.461, 6.237], [0.766, 8.88, 11.386], [3.661, 10.243, 5.673], [2.391, 5.901, 8.809], [8.454, 5.859, 6.96], [0.774, 6.469, 12.378], [5.608, 1.663, 7.405], [6.262, 3.242, 11.512], [6.298, 7.531, 6.657], [1.655, 4.753, 20.846], [5.924, 1.122, 24.894], [4.243, 8.031, 21.169], [4.485, 1.121, 23.368], [5.406, 1.085, 19.606], [9.741, 4.616, 23.364], [5.598, 9.87, 23.081], [8.368, 4.615, 24.832], [3.072, 6.376, 22.889], [9.736, 1.121, 23.365], [1.707, 1.149, 21.078], [4.483, 8.122, 23.374], [3.07, 9.874, 22.886], [7.071, 9.87, 24.466], [8.33, 2.861, 22.881], [2.86, 6.365, 20.78], [7.074, 6.369, 24.466], [7.074, 2.866, 24.464], [6.967, 8.105, 21.016], [5.929, 2.409, 15.133], [3.112, 8.126, 24.846], [0.142, 4.526, 19.498], [6.943, 4.59, 20.902], [8.324, 6.371, 22.882], [2.739, 9.875, 20.797], [8.008, 9.881, 20.784], [0.672, 8.121, 24.893], [9.458, 4.559, 21.206], [1.821, 6.371, 24.471], [8.045, 2.831, 20.769], [5.607, 2.869, 23.073], [9.46, 1.087, 21.202], [4.639, 8.008, 17.563], [2.843, 2.912, 20.769], [0.357, 2.869, 23.073], [5.929, 4.617, 24.894], [0.285, 1.176, 19.617], [6.899, 1.115, 21.067], [1.669, 6.666, 18.786], [1.823, 2.869, 24.467], [4.236, 4.657, 21.208], [1.286, 9.896, 19.308], [0.35, 6.371, 23.08], [4.111, 9.912, 19.385], [0.348, 9.872, 23.08], [8.054, 6.364, 20.715], [1.819, 9.872, 24.47], [8.364, 8.121, 24.836], [9.804, 10.02, 15.537], [5.484, 8.191, 19.524], [3.114, 1.121, 24.842], [3.079, 2.867, 22.885], [5.525, 4.562, 19.435], [5.599, 6.372, 23.083], [0.677, 4.618, 24.893], [9.735, 8.122, 23.366], [4.49, 4.618, 23.369], [8.362, 3.592, 15.586], [5.341, 1.299, 17.444], [1.674, 8.035, 20.948], [8.32, 9.872, 22.879], [3.45, 5.797, 16.338], [6.598, 9.872, 19.276], [5.924, 8.12, 24.896], [4.189, 1.166, 21.253], [10.054, 9.906, 9.073], [0.671, 1.124, 24.895], [0.732, 6.172, 15.601], [0.214, 8.142, 19.463], [0.301, 2.522, 15.137], [3.117, 4.62, 24.838], [8.364, 1.116, 24.839], [8.311, 5.367, 10.828], [3.662, 10.174, 11.343], [3.02, 3.174, 15.71], [4.209, 2.896, 19.316], [3.095, 7.066, 17.446], [5.849, 4.147, 17.264], [9.574, 6.319, 19.332], [7.722, 8.791, 10.364], [6.472, 6.69, 15.864], [0.091, 4.139, 17.343], [6.624, 6.409, 19.177], [8.981, 10.077, 17.076], [6.741, 2.748, 19.139], [2.055, 8.224, 16.585], [8.179, 1.514, 16.914], [9.401, 2.869, 19.273], [4.061, 6.157, 19.136], [9.887, 2.714, 16.564], [9.249, 10.038, 19.084], [6.447, 2.497, 16.767], [1.431, 2.851, 19.275], [7.475, 9.35, 16.742], [-0.445, 8.393, 17.403], [0.084, 7.758, 15.578], [0.04, 1.227, 17.468], [9.482, 8.23, 21.113], [7.314, 6.962, 10.997]]}, "run_times": ["melt and quench of 2 cells with the learned potential PET-MAD, 64 runs (171 atoms): 2,789 to 5,677 s each on 4 vCPUs (AMD EPYC, Intel Xeon).", "r²SCAN relaxation, 128 runs (171 atoms): 146 to 1,477 s each on 16 vCPUs (AMD EPYC, Intel Xeon).", "HSE06 single point, 4 runs (171 atoms): 483 to 1,180 s each on 16 vCPUs (AMD EPYC, Intel Xeon)."]}